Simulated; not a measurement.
{"formula": "Y3Ag4Al2", "space_group": "C2/m", "property": "optical response and colour of a metal", "method": {"name": "r²SCAN", "program": "dft", "known_error": "In our tests on 21 metals, its reflectance near 633 nm missed the measured one by 4 percentage points in the median, but by 19 to 28 in copper, TiN and AuAl₂, and in an earlier test by 38 in VN."}, "notes": ["The spectrum is that of independent particles, without local fields or spin–orbit coupling. The free electrons' damping isn't calculated, but taken as 0.1 eV. The transitions between bands are smeared by 0.1 eV, and their lifetimes, which would smooth peaks and dips, are left out.", "A reflectance is a flat surface's at normal incidence, and the colour is that of its mirror reflection in daylight. They and ε are means over polarisations. The film is free-standing and has that mean ε, and the sunlight is AM1.5G. The sphere is far smaller than the wavelength, and a value for a range is a mean over photon energy.", "r²SCAN puts the filled d bands of Ag too high, so any transitions from them begin too low, in a true metal by some tenths of an eV.", "The lowest plasmon is taken as the first energy at which ε₁ rises through zero with an ε₂ under 2, or under 5 if that zero is sharp. The strongest peak of energy loss can lie far higher. Over 8 eV ε₁ often grazes zero, so the plasmon can be many eV wide, and another zero could have counted. Its energy hasn't been tested against measurement."], "structure": {"cell": {"a": 10.795, "b": 4.588, "c": 8.749, "beta": 115.29}, "sites": [["Y", "2a", 0, 0, 0], ["Y", "4i", 0.3496, 0, 0.3172], ["Ag", "4i", 0.0849, 0, 0.4104], ["Ag", "4i", 0.2841, 0, 0.9368], ["Al", "4i", 0.3596, 0, 0.6899]], "relaxed_in": "r²SCAN", "starting_structure": "a calculated one from the Alexandria database"}, "values": {"unscreened_plasma_energy_of_free_electrons_eV": 3.81, "least_unscreened_plasma_energy_over_polarisations_eV": 3.25, "polarisation_of_plasmon_and_onset": "in the direction in which the crystal conducts best", "lowest_plasmon_eV": 12.07, "interband_onset_eV": null, "reflectance_percent": {"450 nm": 41, "550 nm": 56, "633 nm": 64, "650 nm": 64}, "permittivity_at_633_nm": {"ε1": -8.5, "ε2": 11}, "interband_ε2": {"0.5 eV": 73, "0.75 eV": 55, "1 eV": 39, "1.25 eV": 29, "1.5 eV": 19, "2 eV": 10, "3 eV": 6.4, "5 eV": 7.1}, "plasmonic_quality_−ε1/ε2_at_633_nm": 0.79, "colour_CIELAB": {"L*": 80, "a*": 2, "b*": 16, "C*": 16}, "sunlight_absorbed_by_an_opaque_piece_percent": 37, "daylight_through_a_10_nm_film_percent": 44, "width_of_hyperbolic_range_eV": 0.0, "absorption_of_a_small_sphere_in_water_um2_per_um3": {"400 to 700 nm": 31, "700 to 1350 nm": 5.2}, "mean_interband_ε2_from_800_to_2500_nm": 41}, "ground_state": {"method": "r²SCAN", "program": "dft", "energy_above_hull_meV_per_atom": 43, "magnetic_order": "none"}, "notes_on_the_results": {"notes": ["The free electrons' plasma energy is 3.81 eV (4.3 along b, 3.8 at 44° from a and 3.2 at 19° from c). The plasmon is given for light polarised in the direction in which the crystal conducts best. That polarisation's ε₁ first rises through zero at 2.83 eV, but with an ε₂ of 5.9 that is too damped to count as a plasmon. The lowest zero that is sharp, or has little loss, is the plasmon at 12.07 eV.", "Up to 8 eV, the mean ε₂ of the transitions between bands has a local peak of 7.7 at 4.2 eV. For light polarised in the direction in which the crystal conducts best, the ε₂ of the transitions between bands is already over 1 at 0.3 eV, the lowest energy that is looked at, so no onset is given. A clear window, in which it stays under 1 just above the plasmon, is looked for only where the plasmon lies under 5 eV.", "At 633 nm, by axis, ε is −12 + 12i at 53° from a, −8.0 + 9.8i at 28° from c and −5.5 + 11i along b. Depending on the polarisation, the reflectance runs from 57 to 70%, a contrast of 14 points by the unrounded values.", "The absorption of a small sphere of it in water has no strong, clear peak between 0.5 and 5 eV, but rises to 64 μm² per μm³ by 5 eV. The sphere's plasmon needs ε₁ near −3.5 and a small ε₂.", "From 2.69 eV to 3.94 eV, ε₁ is negative for one polarisation and positive for another, and that is the widest of several such stretches. But to count as hyperbolic it has to be larger in size than ε₂ in both, and no such range is 0.05 eV wide. Within that stretch it comes nearest at 3.04 eV, where ε is −1.4 + 6.2i at 43° from a and 1.3 + 6.2i along b."]}, "run_times": {"this_property": ["r²SCAN single point with independent-particle optics (9 atoms, 288 k-points, 130 bands, k·p interpolation between the k-points): 2.6 min on 4 vCPUs (AMD EPYC)."]}}